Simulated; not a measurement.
{"title": "Selective deposition: HfCl₄ [hafnium tetrachloride] on a layer of the inhibitor butanal on bare cubic TaN(100), distorted", "layer": {"each_molecule_binds_by": "butanal → butanal*", "molecules_in_the_full_cell": 6, "molecules_per_nm2": 3.9, "note": "The layer is taken as given here, whether or not it would form and last at a process's temperature."}, "notation": "A star marks what is bound to the surface, and an inhibitor's group is written as its formula in square brackets.", "series": [{"series": "Selective deposition: HfCl₄ [hafnium tetrachloride] on a layer of butanal on each surface", "what_changes": "the surface"}, {"series": "Selective deposition: each precursor on a layer of butanal on bare cubic TaN(100), distorted", "what_changes": "the precursor"}, {"series": "Selective deposition: HfCl₄ [hafnium tetrachloride] on a layer of each inhibitor on bare cubic TaN(100), distorted", "what_changes": "the inhibitor"}], "method": {"slab": "The slab was cut from the bulk crystal, with 3 atomic layers. The lowest is held at the bulk's places. The best arrangements from annealing with the learned potential PET-MAD-S were at most 0.01 eV lower in DFT. Learned potentials proposed the layer's packing. For this record DFT relaxed all but the 32 held atoms of the slab's 174 (Ta₄₈C₂₄H₄₈N₄₈O₆), in a periodic cell of 12.41 by 12.41 Å at 90° (1.54 nm²) that is 27.5 Å high. Those atoms and that height are the full layer's.", "dft": "Plane-wave PAW DFT, with a cutoff of 540 eV (around which the plane waves fade out), a 3×3 mesh of k-points centred on Γ, Gaussian smearing of 0.2 eV and a dipole correction. Each gas is one molecule in a box, at the same cutoff. Structures were converged on r²SCAN+rVV10's own forces, to 0.05 eV/Å, or at worst 0.1, unless a doubt says otherwise, by our optimiser, in which a learned potential only chooses the next point. Each energy is then a single point with a search for lower electronic states, magnetic ones included. The values in optB88-vdW and rev-vdW-DF2 are such single points on r²SCAN+rVV10's structures, and not those methods' own minima or saddles.", "search": "The structures were proposed by the potential PET-MAD (PET-MAD-S 1.6, learned from r²SCAN without spin), with D3(BJ) added. It would flatten this face, so its forces on the face's atoms were shifted to vanish at the clean slab's structure in DFT. For binding, the whole precursor was dropped on the layer from up to 32 starts, and the lowest were briefly annealed with the layer. A reaction's own start counts as bound too, unless the potential's way in to it has a hump that would hinder it. A lower start behind such a hump is noted, or listed as a reaction if it binds by over 1.8 eV. Each search's energies count from the lowest, in DFT, of a few forms of the layer alone, among them any lower one that it had itself made. These reactions were searched, unless a note says otherwise: the sort that is fastest on the clean face and up to two others, at the roomiest places that the layer leaves, and the likeliest of a few sorts of attack on the inhibitor. For each, the precursor was lowered into the layer from up to 32 starts, held with its bonds half made, and annealed. The lowest structures were climbed to saddles, or scanned along those bonds. Where the top was low, the precursor was also drawn back out by stages, to look for a higher point on its way in. DFT then converged the best path's top and its products, but didn't follow the path between them. A saddle has a negative curvature in DFT along the reacting bonds, and may have soft unstable motions besides. Where none was reached, the top is a structure that springs held, without the springs' energy, which can lie above or below the true saddle. Where the way in has a top too, the values are for the one whose free energy at 500 K is estimated to be higher, and each rate takes whichever is higher by its own method and temperature. A second learned potential also annealed some of the best structures, and its structure is used where DFT found that clearly lower. A lower pose or path, or another reaction altogether, may exist.", "states": "All of these are r²SCAN+rVV10's, unless a key names another method. An atom's number is its place in the cell, and a bonded neighbour is any atom within about 1.3 times the sum of the covalent radii, which at a saddle can be a mere contact. Energies count from the surface before the step, with any arriving gas far away. Atoms' moments are Hirshfeld's. The dipole is the whole cell's, and is positive where its positive end is on top. The room above a site is the mean distance to the inhibitors' nearest heavy atom from points 1.5, 3 and 4.5 Å above it, each counted up to 6 Å. Positions are those of the precursor and the atoms that hold it, with the vacuum along +z.", "rates": "Rates are by transition-state theory, from each named method's energies on r²SCAN+rVV10's structures, with a value for each temperature. The spread is the range of the methods' logarithms. rev-vdW-DF2 and optB88-vdW are close kin, so their agreement shows little. Gases are ideal, with their translation, rigid rotation, symmetry number and spin. Vibrations from the clean face are r²SCAN+rVV10's harmonic ones for the same sort of state without the inhibitor, so they leave out any entropy that crowding takes. Estimated vibrations come from a rule of ours, which turns a gas's rigid motions into soft vibrations and is fitted to calculated ones, so their prefactors are only typical ones. On 919 calculated states, most of them outside that fit, it misses the free energy's thermal part by 12% on average (about 13-fold in a rate at 280 °C), and by far more with bulky ligands, so it's shifted to match a like calculated state where there is one. Every site is taken to cover 0.2 nm², to match the calculated one, to ignore its neighbours and to trap each molecule that strikes it while it's empty. Desorption follows from that by detailed balance. “At once” marks a constant over kT/h, about 10¹³ s⁻¹, where this theory fails and no spread is given. A reaction's rate is how fast an unreacted site is converted for good, if that were its only reaction. A product can fall back until its by-product leaves, or until a further step uses it up, which is assumed to take a second. Only the time that a site spends unreacted is counted, so a rate can exceed that step's. The rate includes the wait for a molecule, so it can't exceed the collisions, and methods that all reach that limit may still differ on the barrier. Tunnelling, other conformers and a weakly bound molecule's free gliding are left out, so the spread isn't the whole error. These are single steps on an ideal face, and not rates of growth."}, "known_errors": ["This method's transition states missed our check against measurements: r²SCAN+rVV10 put 18 of 19, mostly of small molecules on silicon and metals, lower against the gas than experiments do, and was off by 0.38 eV on average (76% of their mean size, or 3.7 decades in a rate at 250 °C), and rev-vdW-DF2 by 0.30 eV (59%). A second check judged r²SCAN+rVV10's mean errors by pass marks that we fixed beforehand. Its measurements are mostly of small molecules, and its desorptions mostly of weakly bound ones, near 200 K. The 55 free-energy barriers to desorption from metals were 22% off, mostly too high, which passes, but is no better than guessing one value for all (rev-vdW-DF2 was 30% off, mostly too low, and misses). Without Au and Ag r²SCAN+rVV10's error is 32%, which would miss. The 31 on bare oxides and graphite were 18% off, which passes (rev-vdW-DF2 was 29% off, and misses). The 20 prefactors of desorption were 1.5 decades off, mostly too high, which only just passes, but is no better than guessing one value for all. The 16 free-energy barriers to a first reaction on metals were 26% off, mostly too low, which misses (rev-vdW-DF2 was 26% off, mostly too low, and misses). The 14 free-energy barriers to a layer's decomposition on metals were 51% off, mostly too high, which misses, and is no better than guessing one value for all (rev-vdW-DF2 was 50% off, and misses). The worst was four times too high, in a perfect layer that left its fragments no free site, and 3 more layers gave no value. The 10 chances that a precursor reacts at a collision were 4.2 decades off, too high in 8, which misses, and is no better than guessing one value for all (rev-vdW-DF2 was 4.0 decades off, too high in 8, and misses). About half of those references are our estimates from the dose that saturates a face, whereas the calculation is for its best site. The 12 chances that H₂ or CH₄ reacts at a collision with a metal were 1.6 decades off, too high in 12, which passes (rev-vdW-DF2 was 1.0 decades off, too high in 10, and passes). The 43 full layers' densities were 27% off, which misses. On metals the outcome was right for 42 of 43 molecules that react on heating, and 18 of 27 that leave whole, which misses. Another 5 of its slowest cases hadn't ended. No rate was checked for a precursor of Mo, Ru or Hf, on a native oxide, or for any precursor on a layer.", "The layer is one packing in a small periodic cell, on an ideal slab, and a missing molecule repeats in every cell. A real layer has a range of gaps, and boundaries and dirt, and can spread aside to make room. A co-reactant can also change it, as by hydrolysing a silane's remaining ligands. So these numbers don't say whether a real film grows. No barrier in a layer has been checked against a measurement.", "Forty cases on layers were searched again, from another seed and with twice the effort. In r²SCAN+rVV10, 76 bound states moved by 0.06 eV on average (5% of the binding), and three were lower by 0.2 to 0.9 eV. 126 reactions' tops moved by 0.15 eV (13% of their mean distance from the gas's level): 12 were lower by 0.2 to 1.3 eV, and 14 higher by 0.2 to 1.0. So the fastest rate at 250 °C moved over a hundredfold on 17 of 75 faces. Both searches share their potentials and their rules for sites, and can miss the same path.", "Outside the rates, energies are electronic ones, extrapolated to no smearing, with no zero-point, thermal or entropy terms and no spin–orbit coupling. They hold for this slab and coverage, and the slab's size wasn't varied for this case.", "These are calculated steps on ideal slabs, and no forecast of whether or where a film grows, even where the methods agree. A rule that we built on such steps called 22 of 50 published cases of selective deposition rightly (44%), where always saying “no selectivity” gets 25.", "The TaN(100) slab isn't in its lowest form. The values here count from the slab as it was prepared, unless they say otherwise. We didn't test whether a state has taken a lower form.", "Our TaN(100) has only three planes, which may be too few. "], "doubts": ["Real cubic TaN has vacancies. This perfect, thin slab distorts, which lifts one top N in four and lowers the energy by about 0.17 eV for each top Ta. That pattern is this cell's, not a measured one, and an adsorbate can change it."], "on_the_full_layer": {"the_layer_alone": {"room_above_the_roomiest_site_Å": 2.4, "moments_muB": {"cell": 0.41}, "work_function_eV": 3.54, "dipole_e_Å": 0.0}, "binding": {"doubts": ["Some of these results are doubtful; see the notes after them."], "value": {"quantity": "adsorption energy of the whole precursor, which is negative where it binds", "eV": {"r²SCAN+rVV10": -0.44, "optB88-vdW": -0.56, "rev-vdW-DF2": -0.37}, "agreement": "The slab's 3 methods with dispersion agree on the sign, and span 0.19 eV, or 43% of r²SCAN+rVV10's value."}, "held_by": "no bond or hydrogen bond, going by distances", "shortest_distances_Å": {"its Hf to an inhibitor's H": 3.22}, "height_of_its_Hf_above_the_undisturbed_layer's_highest_heavy_atom_Å": 1.3, "bader_charge_of_the_bound_molecule_e": 0.0, "notes": ["In optB88-vdW the atoms' moments differ much from r²SCAN+rVV10's in the bound precursor and the layer alone.", "In rev-vdW-DF2 the atoms' moments differ much from r²SCAN+rVV10's in the bound precursor and the layer alone."], "notes_on_the_results": {"doubts": ["The whole precursor also has a lower state between the inhibitors. In r²SCAN+rVV10 it lies at -1.63 eV from the gas, and a held structure on that way in at -0.68. The rates don't wait in it, and so may be too high where it's cool."]}}, "reactions": [{"sort": "scission of its Hf–Cl bond", "equation": "HfCl₄ → HfCl₃* + Cl*"}], "not_searched": ["No attack on the inhibitor was searched, since none of the usual sorts suits it and this precursor."], "rates": {"celsius": [150, 250, 350], "gas_pressure_Pa": 10, "log10_collisions_with_a_site_per_second": [4.2, 4.1, 4.1], "the_whole_molecule": {"vibrations": "estimated", "entropy_of_adsorption_J_per_mol_K_at_250_C_and_1_bar": -164, "desorption": {"log10_rate_constant_per_second": {"r²SCAN+rVV10": [12.6, "at once", "at once"], "rev-vdW-DF2": ["at once", "at once", "at once"], "optB88-vdW": [11.1, 12.1, 12.8]}}, "log10_share_of_sites_taken_if_it_did_not_react": {"r²SCAN+rVV10": [-8.4, -9.3, -9.8], "rev-vdW-DF2": [-9.2, -9.9, -10.3], "optB88-vdW": [-6.9, -8.0, -8.7], "spread": [2.3, 1.9, 1.6]}}, "reactions": [{"equation": "HfCl₄ → HfCl₃* + Cl*"}]}}, "on_the_layer_with_one_molecule_missing": {"doubts": ["Some of these results are doubtful; see the notes after them."], "the_layer_alone": {"room_above_the_roomiest_site_Å": 3.2, "moments_muB": {"cell": 0.28}, "work_function_eV": 3.55, "dipole_e_Å": 0.05}, "binding": {"doubts": ["Some of these results are doubtful; see the notes after them."], "value": {"quantity": "adsorption energy of the whole precursor, which is negative where it binds", "eV": {"r²SCAN+rVV10": -2.33, "optB88-vdW": -2.33, "rev-vdW-DF2": -2.07}, "agreement": "The slab's 3 methods with dispersion agree on the sign, and span 0.26 eV, or 11% of r²SCAN+rVV10's value."}, "held_by": "bonding of its Hf to an inhibitor's O and bonding of its Cl to the face's Ta", "shortest_distances_Å": {"its Cl to the face's Ta": 2.54, "its Hf to an inhibitor's O": 2.01}, "height_of_its_Hf_above_the_undisturbed_layer's_highest_heavy_atom_Å": -0.6, "bader_charge_of_the_bound_molecule_e": -0.09, "notes": ["In optB88-vdW the atoms' moments differ much from r²SCAN+rVV10's in the bound precursor and the layer alone.", "In rev-vdW-DF2 the atoms' moments differ much from r²SCAN+rVV10's in the bound precursor and the layer alone."], "notes_on_the_results": {"doubts": ["The single point of the bound precursor lies 0.06 eV below the run that made its structure, so the two are probably in different electronic states.", "The program warned of the electronic state or energy of the bound precursor (changed order)."]}}, "reactions": [{"sort": "scission of its Hf–Cl bond", "equation": "HfCl₄ → HfCl₃* + Cl*", "outcome": "Its products didn't keep their bonds as DFT relaxed them."}], "not_searched": ["No attack on the inhibitor was searched, since none of the usual sorts suits it and this precursor."], "rates": {"celsius": [150, 250, 350], "gas_pressure_Pa": 10, "log10_collisions_with_a_site_per_second": [4.2, 4.1, 4.1], "the_whole_molecule": {"vibrations": "estimated", "entropy_of_adsorption_J_per_mol_K_at_250_C_and_1_bar": -209, "desorption": {"log10_prefactor_per_second_at_250_C": 18.8, "arrhenius_activation_energy_eV_at_250_C": {"r²SCAN+rVV10": 2.27, "rev-vdW-DF2": 2.0, "optB88-vdW": 2.26}, "log10_rate_constant_per_second": {"r²SCAN+rVV10": [-8.2, -3.0, 0.5], "rev-vdW-DF2": [-5.0, -0.4, 2.7], "optB88-vdW": [-8.1, -2.9, 0.5], "spread": [3.2, 2.6, 2.2]}}, "log10_share_of_sites_taken_if_it_did_not_react": {"r²SCAN+rVV10": [0.0, 0.0, 0.0], "rev-vdW-DF2": [0.0, 0.0, 0.0], "optB88-vdW": [0.0, 0.0, 0.0], "spread": [0.0, 0.0, 0.0]}}}, "notes_on_the_results": {"doubts": ["The single point of the layer alone lies 0.05 eV below the run that made its structure, so the two are probably in different electronic states.", "No reaction with lasting products was found, which doesn't show that there is none."]}}, "run_times": ["annealing of the layer with the learned potential PET-MAD and D3(BJ), 2 runs (161 to 174 atoms): 329 to 536 s each on 16 vCPUs (AMD EPYC, Intel Xeon).", "search for the precursor's poses on the layer with the learned potential PET-MAD and D3(BJ), 2 runs (166 to 179 atoms): 593 to 614 s each on 16 vCPUs (AMD EPYC, Intel Xeon).", "search for the precursor's reaction in the layer with the learned potential PET-MAD and D3(BJ), 2 runs (166 to 179 atoms): 2,966 to 3,472 s each on 16 vCPUs (AMD EPYC, Intel Xeon).", "r²SCAN+rVV10 relaxation of a molecule in the DFT code, with the learned potential PET-MAD choosing the steps (5 atoms): 19 s on 8 vCPUs (AMD EPYC).", "r²SCAN+rVV10 single point of a molecule in the DFT code, with a search for lower electronic states (5 atoms): 35 s on 8 vCPUs (AMD EPYC).", "r²SCAN+rVV10 relaxation, with the learned potential PET-MAD choosing the steps, 5 runs (179 atoms): 510 to 1,638 s each on 32 vCPUs (AMD EPYC, Intel Xeon).", "anneals by molecular dynamics, and relaxations with a learned potential, and not DFT, 4 runs (166 to 179 atoms): 52 to 133 s each on one shared H100.", "r²SCAN+rVV10 single point, with a search for lower electronic states, 8 runs (161 to 179 atoms): 3,896 to 6,566 s each on 32 vCPUs (AMD EPYC, Intel Xeon).", "r²SCAN+rVV10 relaxation, with the learned potential PET-MAD choosing the steps, 8 runs (161 to 174 atoms): 254 to 2,694 s each on 16 vCPUs (AMD EPYC, Intel Xeon).", "r²SCAN+rVV10 held relaxation, with the learned potential PET-MAD choosing the steps (179 atoms): 1,538 s on 32 vCPUs (AMD EPYC).", "r²SCAN+rVV10 search for a saddle in the DFT code, with the learned potential PET-MAD choosing the steps, 2 runs (179 atoms): 1,103 to 5,847 s each on 32 vCPUs (AMD EPYC, Intel Xeon).", "rev-vdW-DF2 single point, with a search for lower electronic states, 8 runs (161 to 179 atoms): 516 to 1,758 s each on 32 vCPUs (AMD EPYC, Intel Xeon).", "optB88-vdW single point, with a search for lower electronic states, 8 runs (161 to 179 atoms): 537 to 1,524 s each on 32 vCPUs (AMD EPYC, Intel Xeon).", "rev-vdW-DF2 single point of a molecule in the DFT code, with a search for lower electronic states (5 atoms): 25 s on 8 vCPUs (AMD EPYC).", "optB88-vdW single point of a molecule in the DFT code, with a search for lower electronic states (5 atoms): 25 s on 8 vCPUs (AMD EPYC)."]}